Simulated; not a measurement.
{"formula": "Cs2Ac2NpSe6", "space_group": "C2/m", "property": "Mössbauer parameters", "of": {"nucleus": "237Np"}, "method": {"name": "r²SCAN+rVV10", "program": "dft", "known_error": "In our tests its isomer shifts missed 6 measured ones by 6 mm/s on average, of a range of 92."}, "notes": ["The parameters are for atoms at rest. They are calculated with harder PAW data than usual. Velocities are for the γ ray of 59.54 keV. The coupling is eQVzz, for the ground level's tabulated quadrupole moment Q of +3886 mb (Stone, IAEA, INDC(NDS)-0833, 2021).", "The isomer shift is against NpAl₂, from the density at the nucleus by a straight line that is fitted to the measured shifts of 6 sites. So few sites, of which only one is in a metal, make the known error itself unsure. The one of Np(VI) was missed by 16 mm/s when it was left out of the fit. We haven't compared this nucleus's calculated couplings with measured ones.", "Spin–orbit coupling is left out, which can move the gradients at and beside Np. In our tests it moved some heavy elements' by next to nothing, and Bi's in Bi₂Se₃ by over half.", "The gradients are those of the magnetic state, whose order, uneven filling of the orbitals or slight distortion can give a site a gradient or an asymmetry that the structure's symmetry forbids.", "The remaining notes are on the crystal's structure and ground state.", "A partly filled 5f shell has several states in r²SCAN, and a calculation can end in one that is up to 0.1 eV per atom above the lowest, with another gap and another ranking of the magnetic orders.", "The ground state's moments on neptunium are the spins alone, without the orbital moments that spin–orbit coupling brings. The real moments on neptunium, and their order, may be quite different, or they may vanish.", "r²SCAN puts the filled 5f levels of neptunium too high and the empty ones too low, so the real gap may be much wider than r²SCAN's.", "With spin–orbit coupling a gap in r²SCAN+rVV10 is usually too narrow, so it needn't be nearer the real one than the gap without.", "r²SCAN+rVV10 can choose the wrong magnetic order, or give one to a crystal that really has none."], "caution": "The crystal's structure or ground state is in some doubt; see the notes after the results.", "structure": {"cell": {"a": 7.744, "b": 13.252, "c": 8.821, "beta": 107.38}, "sites": [["Cs", "4g", 0, 0.1724, 0], ["Ac", "4h", 0, 0.3343, 0.5], ["Np", "2c", 0, 0, 0.5], ["Se", "4i", 0.24, 0, 0.3106], ["Se", "8j", 0.2191, 0.155, 0.6894]], "relaxed_in": "r²SCAN+rVV10", "starting_structure": "a calculated one from the Alexandria database"}, "values": {"sites": {"Np": {"isomer_shift_mm_per_s": 0, "quadrupole_coupling_mm_per_s": null}}}, "ground_state": {"method": "r²SCAN+rVV10", "program": "dft", "energy_above_hull_meV_per_atom": 45, "magnetic_order": "antiferromagnetic"}, "notes_on_the_results": {"notes": ["At Np the calculation gives a quadrupole coupling eQVzz of +15.35 mm/s, from Vzz = +7.84 at 63° to its shortest bond (to Se) and η = 0.39, with Vzz in 10²¹ V/m².", "No quadrupole coupling is given as a value, since the f shell may be partly filled, and this calculation can't be relied on for which of its orbitals are filled.", "No hyperfine field is given, since at Np it usually comes mostly from the 5f electrons' orbital moment, which needs spin–orbit coupling.", "The remaining notes are on the crystal's structure and ground state.", "The ground state's band edges weren't searched for again with spin–orbit coupling, so its gap with that may be too wide."]}, "run_times": {"this_property": ["r²SCAN+rVV10 single point with electric field gradients (22 atoms, 60 k-points, spin-polarised, 800 eV cutoff): 18 min on 32 vCPUs (AMD EPYC)."]}}